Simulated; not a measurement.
{"formula": "La3Ni4Ga2", "space_group": "C2/m", "property": "electron–phonon coupling and superconductivity", "method": {"name": "Harmonic phonons and their coupling to the electrons by linear response in r²SCAN, without spin–orbit coupling, and then the isotropic Eliashberg equations, with an assumed μ* of 0.13, the conventional value (arXiv:cond-mat/9604124), which we take at the phonons' root mean square energy", "program": "dft", "known_error": "In our tests on 39 superconductors it gave 0.3 to 5.5 times the measured transition temperature, and typically 1.3 times, on 20 its λ was typically 1.5 times the value inferred from experiment, and a few metals that hardly superconduct, or don't, got transitions of up to 12 K."}, "notes": ["The mesh of phonons stands for a supercell 12 Å wide. The electrons' smearing of 0.4 eV, with which the phonons were calculated, can hide a weak charge-density wave. For the sums over the Fermi surface, the phonons and their coupling were interpolated onto a much denser mesh.", "Spin fluctuations are left out, and if they are strong here they would lower the transition, or remove it.", "In our test, V and two compounds of Ni got three to five times their measured transitions, and other crystals that are rich in V, Cr or Ni may too.", "Our own script gets the gap at 0 K, which is Δ and not 2Δ, from the isotropic transition by Mitrović's fit, the coherence length from that gap, and the penetration depth from λ and the plasma energy, as means over directions for a crystal without defects."], "caution": "Some of these results are doubtful; see the notes after them.", "structure": {"cell": {"a": 10.274, "b": 4.228, "c": 8.187, "beta": 98.42}, "sites": [["La", "2a", 0, 0, 0], ["La", "4i", 0.3766, 0, 0.6194], ["Ni", "4i", 0.085, 0, 0.6408], ["Ni", "4i", 0.2561, 0, 0.912], ["Ga", "4i", 0.3239, 0, 0.2103]], "relaxed_in": "r²SCAN", "starting_structure": "a calculated one from the Materials Project"}, "values": {"electron_phonon_coupling_lambda": 0.71, "lambda_by_the_element_that_moves": {"La": 0.34, "Ni": 0.26, "Ga": 0.12}, "three_lowest_branches_share_of_lambda_percent": 26, "most_strongly_coupled_share_of_the_zone_that_gives_half_of_lambda_percent": 45, "superconducting_temperature_K": 3.0, "superconducting_temperature_at_other_mu_star_K": {"0.10": 4.0, "0.16": 2.1}, "superconducting_temperature_anisotropic_K": 3.3, "superconducting_temperature_by_mcmillans_formula_K": 3.3, "superconducting_temperature_by_allen_and_dynes_formula_K": 3.4, "superconducting_gap_meV": 0.47, "gap_spread_percent": 42, "london_penetration_depth_nm": 90, "coherence_length_nm": 70, "sommerfeld_coefficient_with_phonon_enhancement_mJ_per_K2_per_mol_of_formula_units": 31, "states_of_both_spins_at_fermi_level_per_eV_per_atom": 0.85, "plasma_energy_eV": 2.9, "root_mean_square_fermi_speed_1e6_m_per_s": 0.27, "coupling_weighted_logarithmic_mean_phonon_energy_meV": 10, "coupling_weighted_root_mean_square_phonon_energy_meV": 12, "lambda_times_mean_square_phonon_energy_meV2": 110, "phonon_energy_below_which_half_of_lambda_lies_meV": 11, "highest_phonon_energy_meV": 32}, "ground_state": {"method": "r²SCAN", "program": "dft", "energy_above_hull_meV_per_atom": 18, "magnetic_order": "none"}, "notes_on_the_results": {"notes": ["The density of states is averaged over much less than 0.1 eV, and a mean over that range differs from it.", "The anisotropic transition temperature is from equations that let the gap vary over the Fermi surface, and follow the density of states away from the Fermi level. At a quarter of that temperature, the middle 90% of the states at the Fermi level have gaps of 0.41 to 0.62 meV, a spread of 42% of their mean.", "With an eighth of the points on the mesh for the Fermi surface, λ comes out within 1%, and the transition within 0.1 K. The full mesh's density of states is within 3% of the converged one. The phonons' own mesh wasn't refined. The phonons were calculated directly at none of the wavevectors that would double the primitive cell, so an instability there could be missed."]}, "run_times": {"this_property": ["r²SCAN single point (9 atoms, 60 k-points): 8 s on 4 vCPUs (Intel Xeon).", "r²SCAN single point (9 atoms, 480 k-points): 9 s on 16 vCPUs (AMD EPYC).", "r²SCAN relaxation (9 atoms, 225 k-points, 4 steps): 12 s on 16 vCPUs (AMD EPYC).", "r²SCAN DFPT electron–phonon coupling with its ground state, Boltzmann resistivity and Eliashberg equations (9 atoms, 243 k-points, 9-point q-mesh, 4,608-point fine k- and q-mesh): 1.8 h on 60 vCPUs (Intel Xeon).", "Together these used 109 vCPU-hours."]}}